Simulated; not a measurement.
{"formula": "MgCdSe2", "space_group": "Cm", "property": "large polarons", "method": {"name": "r²SCAN+rVV10, by Fröhlich's model and Feynman's solution of it, from the band masses, the Born charges and the vibrations at Γ, with the response to a field in r²SCAN", "program": "dft", "known_error": "In our tests on six simple semiconductors and halides, the electrons' coupling lay within 20% of the value that follows from measurements in five (listed by Devreese, arXiv:cond-mat/0004497) and was half of it in CuCl (whose measured phonon we took from memory), and holes, edges of d or f bands and compounds of Pb, Bi or Po weren't tested."}, "notes": ["Spin–orbit coupling is left out. Where an edge is made of the levels of Se, other than s levels, it can change that carrier's mass severalfold, and the other values change with the mass.", "Masses are in electron masses, at the polar phonons' energy from each band edge, and α is the Fröhlich coupling. The model leaves out short-range forces, which can trap a carrier whatever its α.", "The remaining notes are on the crystal's structure and ground state.", "The gap in r²SCAN+rVV10 is typically 20 to 30% too narrow, by our tests."], "structure": {"cell": {"a": 14.108, "b": 4.259, "c": 7.348, "beta": 100.14}, "sites": [["Mg", "2a", 0, 0, 0], ["Mg", "2a", 0.2521, 0, 0.752], ["Cd", "2a", 0.5024, 0, 0.5028], ["Cd", "2a", 0.7501, 0, 0.2446], ["Se", "2a", 0.068, 0, 0.6984], ["Se", "2a", 0.312, 0, 0.4428], ["Se", "2a", 0.5593, 0, 0.1789], ["Se", "2a", 0.8154, 0, 0.9283]], "relaxed_in": "r²SCAN+rVV10", "starting_structure": "a calculated one from the Alexandria database"}, "values": {"electron_frohlich_coupling": 0.609, "electron_polaron_binding_meV": 19, "electron_polaron_mass_m_e": 0.19, "hole_frohlich_coupling": 1.35, "hole_polaron_binding_meV": 42, "hole_polaron_mass_m_e": 1.0, "mean_longitudinal_polar_phonon_meV": 30}, "ground_state": {"method": "r²SCAN+rVV10", "program": "dft", "energy_above_hull_meV_per_atom": 13, "magnetic_order": "none"}, "notes_on_the_results": {"notes": ["ε∞ is 5.17 and ε₀ is 7.99, and 1/ε∞ − 1/ε₀, as a mean over directions, is 0.0684. The longitudinal polar modes that screen most lie between 23 and 40 meV.", "Electrons, at Γ: the conductivity mass is 0.17, and α uses ⟨√m⟩² = 0.17. Summed over the polar modes, α is 0.61, and with a mean phonon of 30 meV the length √(ħ/2mω) is 27.2 Å. The polaron is bound by 18.6 meV, and its mass is 0.19.", "Holes, at Γ: the conductivity mass is 0.70, and α uses ⟨√m⟩² = 0.84. Summed over the polar modes, α is 1.35, and with a mean phonon of 30 meV the length √(ħ/2mω) is 12.2 Å. The polaron is bound by 41.8 meV, and its mass is 1.0. With the band's anisotropy, the coupling adds to the polaron's mass, to first order, as α = 1.93 would in a round band. By direction and band, the masses run from about 0.18 to 5.4 or more, so one mass stands for them only roughly.", "Each band within 0.12 eV of an edge is calculated out to 0.4 Å⁻¹ from it, and interpolated smoothly between the calculated directions. The conductivity mass is from the carriers' mean squared speed in those bands, by Boltzmann's weights. Their kT is set to two fifths of the phonons' energy, so that a parabolic band's current would be carried at that energy.", "For the coupling and the range of masses, a band is taken as a parabola in each direction, which understates α and the polaron's mass where it flattens further out. Where it doesn't reach the phonons' energy, the parabola is fitted where it comes nearest to that, and is rough. In the coupling, a split-off band counts by its Boltzmann factor at 300 K, or is left out if it's over 0.04 eV away and flat in some direction. A polaron's mass is the conductivity mass times the factor that Feynman's whole solution gives for the ellipsoid that best fits its band."]}, "run_times": {"this_property": ["r²SCAN+rVV10 finite-difference Γ-point phonons with their ground state (8 atoms, 80 k-points): 1.8 min on 16 vCPUs (AMD EPYC).", "r²SCAN DFPT permittivity and Born charges with their ground state (8 atoms, 80 k-points, 360-point k-mesh for the density and further k-points of its own for the field's response): 80 s on 16 vCPUs (AMD EPYC).", "r²SCAN+rVV10 single point with band energies (8 atoms, 48 k-points, bands at 105 k-points): 12 s on 16 vCPUs (AMD EPYC).", "Together these used 53 vCPU-minutes."]}}